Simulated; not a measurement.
{"material": "amorphous Ti₀.₈Hf₀.₂O₁.₄₅N₀.₃₆ on GaN", "family": "amorphous insulators on GaN and silicon carbide", "design": {"channel": "GaN", "host": "Ti", "guest": "Hf", "share": 0.2, "nitrogen": 0.2}, "what": "one cell of amorphous Ti₀.₈Hf₀.₂O₁.₄₅N₀.₃₆", "formula": "Hf8Ti31N14O57", "method": "Quenched from the melt with the learned potential PET-MAD, which also gave the vibrations, and relaxed with its cell in r²SCAN (our DFT code). The gap with vibrations is from one snapshot, so its difference from the gap at rest is noisy. A gap is at Γ. It passes over one filled level for every 20 anions, and up to as many empty ones that are spread over fewer than ten atoms. The optical permittivity is from r²SCAN in VASP.", "check_against_measurements": {"summary": "Barriers for holes were compared with 18 photoemission values from three groups, mostly of simple oxides on GaN. A change of insulator within one group's values was 0.63 eV off, against 1.03 eV for predicting no change, but among the metal oxides alone it was hardly better than predicting no change. Barriers for electrons failed the same check (1.6 eV off, no better than no change), and oxynitrides, the interface's own dipole and the other properties are unchecked.", "properties": {"barrier for holes": {"bar": "missed, with an error in a change of 0.63 eV, where 0.5 was allowed and predicting no change gives 1.03", "least_change_taken_as_resolved": "0.65 eV"}}, "failed": {"barrier for electrons": "an error in a change of 1.63 eV, against a bar of 0.50 and 1.60 for predicting no change"}}, "known_limit": "Against 12 measured cases on GaN and SiC, ten of this method's conduction edges were within about 0.8 eV, as often high as low. MgO's was about 3 eV too low, and that of an oxide of Al and Ti 1.5 eV too high. So a change in the barrier for electrons between insulators was no better than predicting none.", "caveats": ["By our own rule, a cell is partly crystallised if its cations' strongest Bragg peak is over half a perfect crystal's. Glassy ones have 0.15 to 0.4 of it, and some lie between.", "The hybrid's gaps of these glasses can miss those of real films by about 2 eV either way. Silica's is 9.9 eV against a measured 8.9 (Afanas'ev and Stesmans, 2000), and MgO's barriers on GaN are 2.3 eV for holes and 0.1 for electrons, against a measured 1.2 and 2.8 (Supardan and colleagues, 2019)."], "quench_ps": 14.1, "partly_crystallised": false, "gap_ev": {"r2scan": 2.84, "hse06": 3.86, "dielectric_dependent_pbe0": 4.027, "dielectric_dependent_pbe0_with_vibrations": 3.959}, "cations": {"Hf": {"anions_around": 6.625, "median_bond_angstrom": 2.126}, "Ti": {"anions_around": 5.29, "median_bond_angstrom": 1.944}}, "largest_force_left_ev_angstrom": 0.061, "structure_from_learned_potential": {"lattice_angstrom": [[11.153, 0.0, 0.0], [0.0, 11.153, 0.0], [0.0, 0.0, 11.153]], "sites_fractional": [["Hf", 0.4624, 0.8059, 0.7997], ["O", 0.4122, 0.6679, 0.324], ["O", 0.6176, 0.9719, 0.5042], ["Ti", 0.737, 0.0393, 0.6104], ["O", 0.7875, 0.7843, 0.2634], ["N", 0.8769, 0.6891, 0.8151], ["O", 0.462, 0.7123, 0.6312], ["Ti", 0.1896, 0.8801, 0.5448], ["O", 0.1745, 0.0035, 0.661], ["O", 0.3562, 0.1474, 0.5709], ["O", 0.9226, 0.7205, 0.4608], ["O", 0.7706, 0.865, 0.0156], ["O", 0.7006, 0.9997, 0.7704], ["N", 0.7706, 0.4987, 0.9272], ["Ti", 0.3727, 0.1886, 0.2682], ["Hf", 0.8305, 0.5961, 0.2532], ["Ti", 0.2522, 0.1433, 0.7222], ["O", 0.424, 0.6307, 0.8421], ["Hf", 0.9643, 0.5672, 0.9348], ["Ti", 0.6083, 0.3317, 0.6577], ["O", 0.587, 0.1732, 0.9337], ["Hf", 0.278, 0.5513, 0.9247], ["Ti", 0.614, 0.1603, 0.1047], ["O", 0.5897, 0.4998, 0.7313], ["Ti", 0.6851, 0.8502, 0.1479], ["O", 0.2876, 0.3656, 0.9606], ["O", 0.0611, 0.9349, 0.4665], ["O", 0.4596, 0.9582, 0.6908], ["O", 0.3983, 0.3018, 0.3975], ["Ti", 0.6528, 0.0717, 0.3607], ["Ti", 0.0786, 0.6343, 0.4226], ["O", 0.138, 0.5146, 0.0464], ["O", 0.7569, 0.2716, 0.0406], ["O", 0.619, 0.2301, 0.2562], ["Ti", 0.7218, 0.5973, 0.7885], ["Ti", 0.0262, 0.0938, 0.9272], ["N", 0.0502, 0.1886, 0.0817], ["Ti", 0.8794, 0.5002, 0.51], ["O", 0.8175, 0.0057, 0.4051], ["N", 0.8434, 0.8812, 0.6449], ["N", 0.7884, 0.4237, 0.1976], ["Ti", 0.8313, 0.3152, 0.8768], ["Hf", 0.7999, 0.8599, 0.8419], ["O", 0.8484, 0.2083, 0.2838], ["O", 0.883, 0.1595, 0.8798], ["Hf", 0.3558, 0.4756, 0.3355], ["Ti", 0.4937, 0.6372, 0.1762], ["Ti", 0.4331, 0.27, 0.9646], ["Ti", 0.5375, 0.0651, 0.8127], ["O", 0.0573, 0.7451, 0.2889], ["Ti", 0.9918, 0.9632, 0.6778], ["N", 0.864, 0.3391, 0.4883], ["O", 0.9943, 0.9739, 0.2202], ["Ti", 0.8908, 0.2851, 0.1527], ["Ti", 0.1187, 0.0522, 0.1611], ["Ti", 0.148, 0.6338, 0.6818], ["O", 0.1383, 0.9786, 0.0153], ["Ti", 0.1438, 0.8285, 0.9107], ["O", 0.481, 0.079, 0.3648], ["N", 0.2179, 0.701, 0.5262], ["O", 0.6006, 0.1603, 0.6684], ["O", 0.7836, 0.5964, 0.6281], ["O", 0.2529, 0.0831, 0.256], ["N", 0.9866, 0.9349, 0.8455], ["O", 0.9498, 0.6315, 0.1058], ["O", 0.0213, 0.3855, 0.1837], ["N", 0.4421, 0.1864, 0.1091], ["O", 0.9764, 0.39, 0.9031], ["N", 0.121, 0.6539, 0.8588], ["O", 0.1333, 0.1595, 0.8354], ["O", 0.1947, 0.5682, 0.2892], ["O", 0.7113, 0.1795, 0.4682], ["Ti", 0.325, 0.3199, 0.5544], ["N", 0.3481, 0.8889, 0.4792], ["O", 0.6084, 0.3805, 0.5108], ["Ti", 0.9056, 0.7181, 0.6389], ["O", 0.6643, 0.0176, 0.1864], ["O", 0.535, 0.7995, 0.1503], ["O", 0.6456, 0.744, 0.8135], ["O", 0.209, 0.4144, 0.46], ["O", 0.3768, 0.6023, 0.074], ["O", 0.4006, 0.5287, 0.5118], ["O", 0.2019, 0.2786, 0.6538], ["O", 0.283, 0.8412, 0.8382], ["O", 0.4347, 0.3606, 0.6745], ["O", 0.7603, 0.3362, 0.7348], ["O", 0.6703, 0.6138, 0.1335], ["O", 0.9019, 0.1034, 0.6094], ["Ti", 0.1016, 0.3716, 0.3412], ["Ti", 0.6794, 0.4565, 0.0619], ["O", 0.3864, 0.1605, 0.8289], ["N", 0.246, 0.3343, 0.2253], ["O", 0.1788, 0.7582, 0.0631], ["N", 0.9804, 0.5103, 0.3657], ["Ti", 0.1563, 0.3397, 0.0864], ["O", 0.51, 0.4765, 0.2426], ["Ti", 0.1157, 0.6508, 0.1606], ["Ti", 0.3802, 0.7168, 0.4819], ["Ti", 0.4356, 0.5441, 0.6828], ["Hf", 0.9291, 0.8766, 0.3531], ["N", 0.0215, 0.5709, 0.6014], ["O", 0.2696, 0.521, 0.7296], ["O", 0.538, 0.3932, 0.995], ["O", 0.0684, 0.8007, 0.6654], ["Hf", 0.7112, 0.3515, 0.3655], ["O", 0.5191, 0.9364, 0.9093], ["O", 0.7474, 0.5355, 0.401], ["Ti", 0.9069, 0.1833, 0.4519], ["Ti", 0.4474, 0.0132, 0.5271], ["O", 0.0576, 0.2227, 0.3952]]}, "structure_after_r2scan": {"lattice_angstrom": [[11.062, 0.206, -0.301], [0.206, 11.232, 0.27], [-0.301, 0.27, 11.208]], "sites_fractional": [["Hf", 0.4628, 0.8027, 0.8053], ["O", 0.4149, 0.6657, 0.3267], ["O", 0.6194, 0.9821, 0.5217], ["Ti", 0.7335, 0.0527, 0.6203], ["O", 0.7798, 0.7797, 0.2385], ["N", 0.881, 0.6839, 0.8051], ["O", 0.4526, 0.7114, 0.6404], ["Ti", 0.1827, 0.8833, 0.5312], ["O", 0.1636, 0.0044, 0.642], ["O", 0.3528, 0.1405, 0.5708], ["O", 0.9197, 0.7331, 0.4555], ["O", 0.767, 0.8639, 0.0115], ["O", 0.7029, 0.9998, 0.7805], ["N", 0.7804, 0.4953, 0.9237], ["Ti", 0.3687, 0.1943, 0.2689], ["Hf", 0.8271, 0.5948, 0.2357], ["Ti", 0.2474, 0.1331, 0.716], ["O", 0.4278, 0.6286, 0.8545], ["Hf", 0.9728, 0.5625, 0.9318], ["Ti", 0.6141, 0.337, 0.6686], ["O", 0.5822, 0.1662, 0.9362], ["Hf", 0.2827, 0.5518, 0.9304], ["Ti", 0.6069, 0.1738, 0.1037], ["O", 0.5915, 0.5006, 0.7382], ["Ti", 0.6704, 0.8646, 0.1325], ["O", 0.2836, 0.3659, 0.9605], ["O", 0.0645, 0.9336, 0.4291], ["O", 0.4617, 0.958, 0.6953], ["O", 0.4086, 0.3005, 0.4068], ["Ti", 0.6534, 0.0756, 0.3612], ["Ti", 0.0699, 0.6408, 0.4222], ["O", 0.1409, 0.5155, 0.0487], ["O", 0.7683, 0.2726, 0.0387], ["O", 0.6208, 0.2326, 0.2576], ["Ti", 0.728, 0.5996, 0.7805], ["Ti", 0.0304, 0.0868, 0.929], ["N", 0.0647, 0.1885, 0.0778], ["Ti", 0.8705, 0.5105, 0.5044], ["O", 0.7861, 0.9761, 0.378], ["N", 0.842, 0.8892, 0.6499], ["N", 0.7873, 0.416, 0.2021], ["Ti", 0.8474, 0.3178, 0.8802], ["Hf", 0.8047, 0.853, 0.8439], ["O", 0.8638, 0.1927, 0.2947], ["O", 0.8844, 0.1566, 0.8839], ["Hf", 0.3596, 0.4779, 0.3452], ["Ti", 0.5017, 0.6328, 0.1843], ["Ti", 0.4221, 0.2624, 0.9566], ["Ti", 0.5406, 0.0571, 0.8176], ["O", 0.037, 0.7386, 0.2743], ["Ti", 0.9951, 0.9624, 0.6866], ["N", 0.852, 0.3528, 0.4922], ["O", 0.9826, 0.9821, 0.1962], ["Ti", 0.8905, 0.2822, 0.1668], ["Ti", 0.1234, 0.0478, 0.1626], ["Ti", 0.1461, 0.64, 0.681], ["O", 0.1495, 0.9739, 0.0233], ["Ti", 0.1507, 0.8273, 0.9182], ["O", 0.4786, 0.0784, 0.3667], ["N", 0.2121, 0.7036, 0.5207], ["O", 0.6067, 0.1685, 0.6757], ["O", 0.7772, 0.6087, 0.6168], ["O", 0.2524, 0.0887, 0.2654], ["N", 0.9928, 0.9246, 0.8527], ["O", 0.9458, 0.6252, 0.0954], ["O", 0.0229, 0.382, 0.1841], ["N", 0.4308, 0.1861, 0.1071], ["O", 0.994, 0.3882, 0.9009], ["N", 0.1268, 0.6597, 0.8588], ["O", 0.1232, 0.1385, 0.8195], ["O", 0.193, 0.5702, 0.2944], ["O", 0.7192, 0.1774, 0.4683], ["Ti", 0.3332, 0.311, 0.5584], ["N", 0.3465, 0.8874, 0.4791], ["O", 0.6116, 0.3888, 0.522], ["Ti", 0.8975, 0.7289, 0.6283], ["O", 0.6474, 0.0247, 0.1763], ["O", 0.5306, 0.7907, 0.1431], ["O", 0.6498, 0.7429, 0.8107], ["O", 0.2209, 0.4152, 0.4625], ["O", 0.3841, 0.5826, 0.09], ["O", 0.4021, 0.5359, 0.5191], ["O", 0.2066, 0.2767, 0.6555], ["O", 0.2856, 0.846, 0.8433], ["O", 0.4376, 0.36, 0.6819], ["O", 0.7733, 0.3437, 0.7364], ["O", 0.6615, 0.5956, 0.1231], ["O", 0.9039, 0.1038, 0.608], ["Ti", 0.1031, 0.3807, 0.3456], ["Ti", 0.6858, 0.4446, 0.0503], ["O", 0.3798, 0.1514, 0.8289], ["N", 0.2524, 0.3417, 0.2311], ["O", 0.1867, 0.7494, 0.0704], ["N", 0.9788, 0.5145, 0.3659], ["Ti", 0.1569, 0.3396, 0.0901], ["O", 0.5298, 0.4705, 0.2791], ["Ti", 0.1125, 0.6461, 0.1602], ["Ti", 0.3774, 0.715, 0.4822], ["Ti", 0.4325, 0.5445, 0.6909], ["Hf", 0.9212, 0.879, 0.325], ["N", 0.0203, 0.5765, 0.5996], ["O", 0.2706, 0.5241, 0.7382], ["O", 0.5421, 0.3732, 0.0045], ["O", 0.0647, 0.8063, 0.6543], ["Hf", 0.6793, 0.3724, 0.3614], ["O", 0.5265, 0.9273, 0.9154], ["O", 0.7421, 0.5505, 0.386], ["Ti", 0.9085, 0.2063, 0.4631], ["Ti", 0.4457, 0.0089, 0.5248], ["O", 0.0639, 0.2417, 0.4149]]}, "run_times": ["r²SCAN and HSE06 on the channel's crystal in our DFT code (4 atoms): 11 s on 16 vCPUs (Intel Xeon).", "melt, quench and vibrations of the glass with PET-MAD, 6 runs (110 atoms): 1,026 to 2,282 s each on 4 vCPUs (AMD EPYC, Intel Xeon).", "r²SCAN relaxation of the glass in our DFT code, 6 runs (110 atoms): 289 to 811 s each on 16 vCPUs (AMD EPYC, Intel Xeon).", "levels of the glass in our DFT code, once with HSE06 and twice with dielectric-dependent PBE0, 6 runs (110 atoms): 410 to 953 s each on 16 vCPUs (AMD EPYC).", "melt and quench of the insulator on the channel with PET-MAD, 10 runs (289 atoms): 1,059 to 1,849 s each on 16 vCPUs (AMD EPYC, Intel Xeon).", "r²SCAN relaxation of the stack in our DFT code, 10 runs (379 atoms): 529 to 1,049 s each on 16 vCPUs (AMD EPYC, Intel Xeon)."]}